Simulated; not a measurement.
{"formula": "HfMoN", "space_group": "P4/nmm", "property": "band gap", "method": {"name": "HSE06, without phonons or spin–orbit coupling", "program": "dft", "known_error": "In our tests HSE06 closed several narrow gaps, of up to 0.3 eV, and an optical one of 0.75 eV. A zero can also be false where the real crystal has a lower symmetry."}, "notes": ["The calculation keeps the crystal's symmetry, so it could miss a gap that needs orbitals or charges to order, or atoms to pair."], "values": {"band_gap_eV": 0.0}, "structure": {"origin_choice": 2, "cell": {"a": 3.178, "c": 7.807}, "sites": [["Hf", "2c", 0.25, 0.25, 0.1584], ["Mo", "2c", 0.25, 0.25, 0.5854], ["N", "2c", 0.25, 0.25, 0.8701]], "relaxed_in": "r²SCAN", "starting_structure": "a calculated one from the Alexandria database"}, "ground_state": {"method": "r²SCAN", "program": "dft", "energy_above_hull_meV_per_atom": 35, "band_gap_eV": 0.0, "band_gap_with_spin_orbit_eV": 0.0, "magnetic_order": "none"}, "run_times": {"this_property": ["HSE06 single point with band energies (6 atoms, 216 k-points, bands at 6 k-points): 58 s on 16 vCPUs (AMD EPYC).", "HSE06 single point (6 atoms, 216 k-points): 20 s on 16 vCPUs (AMD EPYC).", "Together these used 21 vCPU-minutes."]}}